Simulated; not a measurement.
{"material": "amorphous Ti₅₁Al₃₁Zr₁₈ oxide", "nominal_atomic_percent": {"Al": 10.9, "O": 64.85, "Ti": 17.93, "Zr": 6.33}, "how_its_cells_were_made": "The learned potential PET-MAD-S 1.6 cooled 6 melts of about 99 atoms (starting temperature 3000 to 3500 K) at 66 to 77 K/ps, with its pressure corrected to DFT's, to 45% of their starting temperature, and then to 300 K in a few ps. VASP, in r²SCAN+rVV10 without spin, then relaxed each glass's atoms and volume at 0 K. Springs kept the hot anions from pairing. So fast a quench leaves more disorder than a real glass has, and the composition may really crystallise or unmix.", "cell": "Number 4 of 6. One cell's values scatter about the glass's.", "atoms_in_the_cell": {"Al": 12, "O": 66, "Ti": 18, "Zr": 6}, "structure": {"method": "A learned potential's quench, last relaxed in r²SCAN+rVV10 by our DFT code.", "cubic_cell_side_angstrom": 10.464, "positions_angstrom": {"Al": [[1.09, 0.64, 1.29], [2.38, 0.52, 3.74], [9.86, 1.01, 4.03], [2.38, 3.65, 1.57], [5.05, 8.7, 3.89], [3.98, 5.79, 8.43], [5.43, 10.24, 9.34], [1.76, 1.82, 9.39], [7.66, 2.14, 1.85], [2.2, 8.59, 2.32], [5.0, 2.85, 9.03], [1.46, 7.12, 7.3]], "O": [[4.17, 9.0, 5.35], [4.39, 2.71, 5.78], [5.71, 6.09, 1.74], [2.32, 5.57, 4.75], [9.11, 1.28, 8.33], [1.23, 7.08, 2.85], [8.64, 2.14, 3.31], [5.77, 10.03, 2.97], [10.45, 2.51, 5.01], [8.94, 9.85, 3.37], [2.88, 10.34, 2.0], [10.13, 10.29, 5.45], [4.39, 9.67, 8.04], [8.64, 4.28, 8.62], [8.54, 5.69, 0.65], [4.97, 6.91, 9.3], [3.22, 6.91, 7.29], [5.77, 4.13, 10.07], [7.4, 8.0, 1.03], [6.02, 2.16, 2.57], [0.35, 5.97, 8.02], [9.95, 1.07, 0.6], [0.68, 3.32, 9.03], [4.74, 4.32, 3.75], [6.38, 8.01, 6.64], [10.19, 4.79, 3.46], [7.08, 10.36, 8.77], [0.94, 4.67, 1.01], [2.67, 5.23, 9.45], [6.39, 0.63, 5.67], [5.09, 1.35, 10.07], [6.58, 3.28, 4.93], [7.94, 2.48, 0.09], [6.66, 7.89, 3.68], [7.24, 4.11, 1.84], [0.68, 9.27, 1.5], [3.87, 7.8, 2.89], [0.15, 6.92, 0.05], [8.29, 6.99, 8.62], [1.66, 0.09, 9.98], [6.23, 2.32, 7.88], [3.41, 5.24, 1.88], [9.78, 4.62, 6.15], [2.62, 7.97, 0.54], [3.31, 2.39, 8.57], [7.49, 0.36, 1.26], [7.2, 5.34, 6.44], [1.33, 8.66, 8.22], [9.17, 7.21, 2.66], [9.5, 9.21, 9.88], [0.83, 1.05, 3.03], [0.91, 7.89, 5.86], [2.06, 3.34, 3.3], [3.99, 1.26, 3.63], [4.75, 4.48, 7.58], [8.87, 7.4, 5.49], [1.84, 2.2, 0.68], [1.72, 9.3, 4.01], [4.04, 2.92, 1.33], [5.06, 9.42, 0.41], [1.75, 3.58, 6.42], [7.59, 5.51, 3.95], [5.03, 6.22, 5.18], [1.24, 1.23, 7.64], [2.45, 0.84, 5.54], [8.41, 2.36, 6.27]], "Ti": [[7.49, 6.16, 2.25], [5.53, 1.75, 4.54], [7.58, 4.18, 10.26], [7.48, 9.36, 2.36], [2.86, 2.25, 6.72], [5.24, 4.11, 2.0], [4.63, 8.29, 6.92], [8.82, 5.64, 7.45], [1.11, 8.83, 10.15], [3.64, 5.89, 3.66], [0.94, 5.06, 9.6], [8.71, 0.54, 9.97], [7.15, 6.98, 5.32], [1.14, 4.06, 4.56], [5.42, 4.49, 5.82], [0.06, 6.02, 2.02], [8.81, 7.53, 10.22], [7.32, 1.14, 7.26]], "Zr": [[4.58, 7.49, 0.64], [10.19, 2.72, 7.21], [1.31, 9.88, 6.42], [8.56, 3.76, 4.66], [4.66, 0.83, 1.59], [10.24, 8.32, 4.17]]}}, "density": {"method": "The volume that VASP's r²SCAN+rVV10 gave after the learned potential's quench.", "known_error": "It was 4% from the measured density (root mean square) in 45 oxide glasses and dense films.", "g_per_cm3": 4.04}, "thermal_conductivity": {"method": "Calculated by the harmonic theory of Allen and Feldman, in r²SCAN+rVV10 without spin, by our plane-wave PAW DFT code. That relaxed the cell's atoms again at its volume, to 0.003 eV/Å, and found its force constants by perturbation theory, at 500 eV and Γ. They were interpolated to 4×4×4 wavevectors, with the long-ranged forces of the Born charges. A mode's diffusivity sums its couplings to the others by the heat flux, and we gave that sum's delta function a Gaussian's standard deviation of 1.3 meV, which is four spacings of the lower half of the modes. The modes have Bose–Einstein statistics, and the structure is frozen at every temperature. Anharmonicity, the long free paths of sound waves, any electrons' heat and a film's interfaces are left out.", "known_error": "It usually reads low, and it failed its check on films. For about 55 bulk oxide glasses at room temperature, it gave a median 0.8 of the measured value, and 0.65 to 1.1 for eight in ten. About a quarter of those were measured as diffusivities, which we multiplied by our own heat capacities. For 19 oxide and nitride films the median was 0.8 too, but that range was 0.5 to 1.6, and it predicted the changes between one laboratory's films no better than assuming none. In–Zn and In–Ga–Zn oxides read 0.45 to 0.75, and no oxide of Hf or Zr could be checked. Other temperatures are nearly unchecked, and the cold values can be much lower still, as Si₃N₄'s was at 100 K.", "at_300_k_w_per_m_k": 1.18, "along_x_y_and_z_at_300_k_w_per_m_k": [1.14, 1.16, 1.23], "by_temperature_w_per_m_k": {"100 K": 0.495, "150 K": 0.747, "200 K": 0.937, "250 K": 1.08, "300 K": 1.18, "400 K": 1.31, "500 K": 1.38, "600 K": 1.43}}, "dielectric_response": {"method": "Perturbation theory in r²SCAN+rVV10 by our DFT code, on a shifted 2×2×2 mesh, with the ions' part from the harmonic modes at Γ. One soft mode can dominate that part in a cell.", "known_error": "These weren't themselves checked against measurements. In 356 oxide cells both constants were a median 2% above those of a method in VASP, whose static constant erred by about 25% against measured oxides. That one was 1.6 to 1.8 times too high for five of nine films with much La or Zr, and only 0.4 to 0.6 of the four highest measured constants, those of Nb₂O₅, SrTa₂O₆, LaLuO₃ and a bismuth borate.", "electronic_dielectric_constant": 4.45, "static_dielectric_constant": 18.4, "mean_born_charges_e": {"Al": 3.21, "O": -2.31, "Ti": 4.61, "Zr": 5.12}}, "run_times": ["r²SCAN+rVV10 relaxation, perturbation theory with a field and Allen–Feldman sums in our DFT code (102 atoms): 336 s on 16 vCPUs (AMD EPYC)."]}